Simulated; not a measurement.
{"series": "A metal's adatom takes a ligand from the terrace and desorbs (the metal and its face: Mo on Mo(110); the atoms of that element that it already has: 3; its other ligands, which are O atoms: 1; the atoms of that element on the cell's terrace: 4)", "what_changes": "the element that it takes", "about": "These values are gathered from the members' own records, and the series may have further members that aren't given here. A pair of members is compared in the methods that have both. The methods disagree on it if two put it in opposite orders, each by more than any stated margin, and it's otherwise too close to tell if one is within that margin. Signs are counted likewise. A percentage is null where the mean size is within the margin. Agreement between methods doesn't show that they're right.", "quantities": [{"quantity": "the reaction energy of the ligand's uptake, to the lowest adsorbed product found, in eV", "methods_and_checks": ["Plane-wave PAW DFT on slabs in the DFT code, with no zero-point terms. A learned potential proposed the structures, r²SCAN+rVV10 converged them, and any other method is a single point on those. This sort of step hasn't been checked against measurements. In a related check of 14 measured bonds of H, O, Cl and I atoms to metals, r²SCAN+rVV10 overbound by a mean 12% (28% in the four with a halogen), where RPBE erred by 5%. RPBE has no dispersion term, so can put a state that dispersion binds, as it does a large adsorbed molecule, far too high. The methods' agreement is therefore also counted without it."], "members": [{"member": "F", "note": "Its own record lists a doubt. It counts from a form of the surface 0.30 eV below the prepared one. One of its adsorbed product's ligands still sits in a hollow of the terrace.", "r²SCAN+rVV10": 0.72, "rev-vdW-DF2": 0.66, "RPBE": 0.69}, {"member": "Cl", "note": "Its own record lists a doubt. It counts from a form of the surface 0.28 eV below the prepared one. One of its adsorbed product's ligands still sits in a hollow of the terrace.", "r²SCAN+rVV10": 0.83, "rev-vdW-DF2": 0.79, "RPBE": 0.71}], "agreement": {"margin": 0.03, "all methods but RPBE": {"on_each_member's_sign": {"agree": 2, "disagree": 0}, "on_each_pair's_order": {"agree": 1, "disagree": 0}}, "all methods": {"on_each_member's_sign": {"agree": 2, "disagree": 0}, "on_each_pair's_order": {"agree": 0, "disagree": 0, "too_close_to_tell": 1}}, "rev-vdW-DF2 against r²SCAN+rVV10": {"on_each_member's_sign": {"agree": 2, "disagree": 0}, "on_each_pair's_order": {"agree": 1, "disagree": 0}, "mean_difference": -0.05, "mean_absolute_difference_as_percent_of_the_mean_size": 6.5, "mean_absolute_difference_in_changes_between_members_as_percent_of_their_mean_size": 18.2}, "RPBE against r²SCAN+rVV10": {"on_each_member's_sign": {"agree": 2, "disagree": 0}, "on_each_pair's_order": {"agree": 0, "disagree": 0, "too_close_to_tell": 1}, "mean_difference": -0.075, "mean_absolute_difference_as_percent_of_the_mean_size": 9.7, "mean_absolute_difference_in_changes_between_members_as_percent_of_their_mean_size": 81.8}}}, {"quantity": "the desorption energy of the lowest adsorbed product found, in eV", "methods_and_checks": ["Plane-wave PAW DFT on slabs in the DFT code, with no zero-point terms. A learned potential proposed the structures, r²SCAN+rVV10 converged them, and any other method is a single point on those. This sort of step hasn't been checked against measurements. In a related check of 14 measured bonds of H, O, Cl and I atoms to metals, r²SCAN+rVV10 overbound by a mean 12% (28% in the four with a halogen), where RPBE erred by 5%. RPBE has no dispersion term, so can put a state that dispersion binds, as it does a large adsorbed molecule, far too high. The methods' agreement is therefore also counted without it."], "members": [{"member": "F", "note": "Its own record lists a doubt. One of its adsorbed product's ligands still sits in a hollow of the terrace.", "r²SCAN+rVV10": 4.39, "rev-vdW-DF2": 3.78, "RPBE": 2.12}, {"member": "Cl", "note": "Its own record lists a doubt. One of its adsorbed product's ligands still sits in a hollow of the terrace.", "r²SCAN+rVV10": 6.8, "rev-vdW-DF2": 6.03, "RPBE": 3.69}], "agreement": {"margin": 0.03, "all methods but RPBE": {"on_each_member's_sign": {"agree": 2, "disagree": 0}, "on_each_pair's_order": {"agree": 1, "disagree": 0}}, "all methods": {"on_each_member's_sign": {"agree": 2, "disagree": 0}, "on_each_pair's_order": {"agree": 1, "disagree": 0}}, "rev-vdW-DF2 against r²SCAN+rVV10": {"on_each_member's_sign": {"agree": 2, "disagree": 0}, "on_each_pair's_order": {"agree": 1, "disagree": 0}, "mean_difference": -0.69, "mean_absolute_difference_as_percent_of_the_mean_size": 12.3, "mean_absolute_difference_in_changes_between_members_as_percent_of_their_mean_size": 6.6}, "RPBE against r²SCAN+rVV10": {"on_each_member's_sign": {"agree": 2, "disagree": 0}, "on_each_pair's_order": {"agree": 1, "disagree": 0}, "mean_difference": -2.69, "mean_absolute_difference_as_percent_of_the_mean_size": 48.1, "mean_absolute_difference_in_changes_between_members_as_percent_of_their_mean_size": 34.9}}}, {"quantity": "the reaction energy, to the product in the gas, in eV", "methods_and_checks": ["Plane-wave PAW DFT on slabs in the DFT code, with no zero-point terms. A learned potential proposed the structures, r²SCAN+rVV10 converged them, and any other method is a single point on those. This sort of step hasn't been checked against measurements. In a related check of 14 measured bonds of H, O, Cl and I atoms to metals, r²SCAN+rVV10 overbound by a mean 12% (28% in the four with a halogen), where RPBE erred by 5%. RPBE has no dispersion term, so can put a state that dispersion binds, as it does a large adsorbed molecule, far too high. The methods' agreement is therefore also counted without it."], "members": [{"member": "F", "note": "Its own record lists a doubt. It counts from a form of the surface 0.30 eV below the prepared one. One of its adsorbed product's ligands still sits in a hollow of the terrace.", "r²SCAN+rVV10": 5.11, "rev-vdW-DF2": 4.44, "RPBE": 2.81}, {"member": "Cl", "note": "Its own record lists a doubt. It counts from a form of the surface 0.28 eV below the prepared one. One of its adsorbed product's ligands still sits in a hollow of the terrace.", "r²SCAN+rVV10": 7.63, "rev-vdW-DF2": 6.82, "RPBE": 4.39}], "agreement": {"margin": 0.03, "all methods but RPBE": {"on_each_member's_sign": {"agree": 2, "disagree": 0}, "on_each_pair's_order": {"agree": 1, "disagree": 0}}, "all methods": {"on_each_member's_sign": {"agree": 2, "disagree": 0}, "on_each_pair's_order": {"agree": 1, "disagree": 0}}, "rev-vdW-DF2 against r²SCAN+rVV10": {"on_each_member's_sign": {"agree": 2, "disagree": 0}, "on_each_pair's_order": {"agree": 1, "disagree": 0}, "mean_difference": -0.74, "mean_absolute_difference_as_percent_of_the_mean_size": 11.6, "mean_absolute_difference_in_changes_between_members_as_percent_of_their_mean_size": 5.6}, "RPBE against r²SCAN+rVV10": {"on_each_member's_sign": {"agree": 2, "disagree": 0}, "on_each_pair's_order": {"agree": 1, "disagree": 0}, "mean_difference": -2.77, "mean_absolute_difference_as_percent_of_the_mean_size": 43.5, "mean_absolute_difference_in_changes_between_members_as_percent_of_their_mean_size": 37.3}}}]}